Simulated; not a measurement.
{"formula": "Cu2Nb8O21", "space_group": "C2/m", "property": "electronic permittivity and Born charges", "method": {"name": "HSE06 perturbation theory, with the ions held, on the structure from r²SCAN", "program": "dft", "known_error": "In our tests of HSE06 on 19 crystals without moments, the electronic permittivity was typically 2% from the measured one, and at worst 35% too low."}, "notes": ["The indices and the reflectance, at normal incidence, hold well below the gap and above the vibrations, and the polarisability is by Clausius and Mossotti's relation. A single permittivity is a mean over directions, and the single index and the reflectance follow from the mean electronic permittivity. The principal indices are listed lowest first, and the birefringence is their spread.", "Tensors have x along a and y in the plane of a and b, and a Born tensor is that of the atom at its site's listed position, with a row for each direction of the field. An element's sites are numbered in the structure's order.", "The structure's stability wasn't tested in HSE06.", "The remaining notes are on the crystal's structure and ground state.", "r²SCAN binds monovalent Cu in oxides too weakly against divalent Cu and the metal, by about 0.1 eV for each Cu atom in our test against measurement. So it makes Cu₂O unstable against CuO and Cu, though the real one is stable.", "r²SCAN puts Cu's and Ag's filled d levels too high, so such a compound's gap is typically 0.8 to 1.5 eV too narrow, and can close."], "caution": "Some of these results are doubtful; see the notes after them.", "values": {"electronic_permittivity": 6.03, "refractive_index": 2.45, "principal_refractive_indices": [2.399, 2.467, 2.497], "birefringence": 0.099, "reflectance_below_the_gap": 0.177, "electronic_polarisability_Å3_per_formula_unit": 51.0, "electronic_permittivity_tensor": [[6.18, 0, -0.07], [0, 5.75, 0], [-0.07, 0, 6.14]], "born_charges_e": [{"site": "Cu", "mean": 1.0, "tensor": [[0.87, 0, -0.08], [0, 1.01, 0], [-0.04, 0, 1.11]]}, {"site": "Nb1", "mean": 7.49, "tensor": [[6.57, 0, 0.59], [0, 6.97, 0], [-0.15, 0, 8.92]]}, {"site": "Nb2", "mean": 6.22, "tensor": [[6.88, 0, -0.25], [0, 6.38, 0], [0.22, 0, 5.4]]}, {"site": "Nb3", "mean": 7.47, "tensor": [[8.37, 0, 0.16], [0, 6.56, 0], [0.1, 0, 7.49]]}, {"site": "Nb4", "mean": 6.2, "tensor": [[5.84, 0, -0.86], [0, 6.44, 0], [-0.45, 0, 6.34]]}, {"site": "O1", "mean": -3.66, "tensor": [[-1.14, 0, 0.84], [0, -1.26, 0], [1.57, 0, -8.58]]}, {"site": "O2", "mean": -2.66, "tensor": [[-3.14, 0, -0.55], [0, -1.46, 0], [-0.82, 0, -3.38]]}, {"site": "O3", "mean": -2.68, "tensor": [[-4.29, 0, 0.22], [0, -1.14, 0], [0.22, 0, -2.59]]}, {"site": "O4", "mean": -2.45, "tensor": [[-1.0, 0, -0.16], [0, -0.94, 0], [-0.2, 0, -5.42]]}, {"site": "O5", "mean": -2.27, "tensor": [[-3.18, 0, 0.54], [0, -1.35, 0], [0.62, 0, -2.29]]}, {"site": "O6", "mean": -2.81, "tensor": [[-3.29, -0.44, -0.53], [-0.94, -3.89, -0.16], [-0.5, -0.11, -1.25]]}, {"site": "O7", "mean": -2.77, "tensor": [[-3.52, 0.14, 0.43], [0.61, -3.6, -0.35], [0.41, -0.2, -1.19]]}, {"site": "O8", "mean": -2.66, "tensor": [[-1.36, 0.2, 0.09], [0.03, -3.42, 0.69], [-0.06, 0.22, -3.21]]}]}, "structure": {"cell": {"a": 10.574, "b": 6.433, "c": 10.192, "beta": 100.25}, "sites": [["Cu", "4g", 0, 0.2497, 0], ["Nb", "4i", 0.0015, 0, 0.6857], ["Nb", "4i", 0.2445, 0, 0.9353], ["Nb", "4i", 0.3008, 0, 0.2725], ["Nb", "4i", 0.3797, 0, 0.666], ["O", "2c", 0, 0, 0.5], ["O", "4i", 0.0508, 0, 0.8899], ["O", "4i", 0.2028, 0, 0.7248], ["O", "4i", 0.3368, 0, 0.4898], ["O", "4i", 0.4119, 0, 0.8909], ["O", "8j", 0.0461, 0.3144, 0.688], ["O", "8j", 0.1579, 0.1838, 0.3129], ["O", "8j", 0.2297, 0.3197, 0.8927]], "relaxed_in": "r²SCAN", "starting_structure": "a measured one from the Crystallography Open Database"}, "ground_state": {"method": "r²SCAN", "program": "dft", "energy_above_hull_meV_per_atom": 12, "magnetic_order": "none"}, "notes_on_the_results": {"notes": ["Where the gap without exact exchange is narrow or closed, as it is here, HSE06's electronic permittivity can be far off."]}, "run_times": {"this_property": ["HSE06 single point (31 atoms, 24 k-points): 1.7 min on 16 vCPUs (AMD EPYC).", "HSE06 DFPT permittivity and Born charges with their ground state (31 atoms, 24 k-points): 32 min on 16 vCPUs (AMD EPYC).", "Together these used 9.1 vCPU-hours."]}}